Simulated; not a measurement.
{"series": "Core levels of the products of the adsorption of NF3 on the hydroxylated (100) faces of Si and Ge", "what_changes": "the share of Ge", "about": "These values are gathered from the members' own records, and the series may have further members that aren't given here. A pair of members is compared in the methods that have both. The methods disagree on it if two put it in opposite orders, each by more than any stated margin, and it's otherwise too close to tell if one is within that margin. Signs are counted likewise. A percentage is null where the mean size is within the margin. Agreement between methods doesn't show that they're right.", "quantities": [{"quantity": "F 1s binding energy from the clean face's vacuum level, in eV", "methods_and_checks": ["Plane-wave PAW DFT in VASP 6.6.1, as the difference of total energies with and without a core hole, corrected on a surface for the hole's periodic images. Each functional takes the same structure, which r²SCAN+rVV10 in our DFT code relaxed, mostly from a learned potential's proposal. Each element's binding energies are tied to one measured line, so the functionals' agreement on their size shows little, and it's their changes between members that test them. The runs have a frozen core, and on our test molecules r²SCAN's 2p shifts of Al, Si, P and S were on average 6 to 7% larger than all-electron PySCF's, by up to 0.6 eV, and some metals' were off by as large a share or more. A small shift whose initial- and final-state parts nearly cancel can be off by a larger one. A member with unlike atoms of an element gives the sort that its note names. Unless the quantity names an element, that atom can be of another element from one member to the next, as the one that binds comes first. Outside metals each face has its own zero, its vacuum level, so a change of binding energy between faces includes that of their potentials, and spectra wouldn't show it as it stands. Members can differ in their site and coverage, and their own records have the known errors."], "members": [{"member": "Si(100)-(2×1), with one OH and one H on each dimer, and every OH on the same side of the row", "note": "1s of F, bonded to 2 Si of the surface", "r²SCAN": 691.84, "HSE06": 691.74, "PBEsol": 691.65}, {"member": "Si₀.₅Ge₀.₅(100), with OH on each dimer's Si and H on its Ge, on alternate sides of the row", "note": "1s of F, bonded to Si of the surface", "r²SCAN": 690.1, "HSE06": 690.01, "PBEsol": 689.99}, {"member": "Ge(100)-(2×1), with one OH and one H on each dimer, and every OH on the same side of the row", "note": "1s of F, bonded to Ge of the surface", "r²SCAN": 689.04, "HSE06": 689.0, "PBEsol": 689.02}], "agreement": {"margin": 0.1, "all methods": {"on_each_member's_sign": {"agree": 3, "disagree": 0}, "on_each_pair's_order": {"agree": 3, "disagree": 0}}, "HSE06 against r²SCAN": {"on_each_member's_sign": {"agree": 3, "disagree": 0}, "on_each_pair's_order": {"agree": 3, "disagree": 0}, "mean_difference": -0.0767, "mean_absolute_difference_as_percent_of_the_mean_size": 0.0, "mean_absolute_difference_in_changes_between_members_as_percent_of_their_mean_size": 2.1}, "PBEsol against r²SCAN": {"on_each_member's_sign": {"agree": 3, "disagree": 0}, "on_each_pair's_order": {"agree": 3, "disagree": 0}, "mean_difference": -0.107, "mean_absolute_difference_as_percent_of_the_mean_size": 0.0, "mean_absolute_difference_in_changes_between_members_as_percent_of_their_mean_size": 6.1}}}, {"quantity": "shift from free NF3's F bonded to N, in eV", "methods_and_checks": ["Plane-wave PAW DFT in VASP 6.6.1, as the difference of total energies with and without a core hole, corrected on a surface for the hole's periodic images. Each functional takes the same structure, which r²SCAN+rVV10 in our DFT code relaxed, mostly from a learned potential's proposal. Each element's binding energies are tied to one measured line, so the functionals' agreement on their size shows little, and it's their changes between members that test them. The runs have a frozen core, and on our test molecules r²SCAN's 2p shifts of Al, Si, P and S were on average 6 to 7% larger than all-electron PySCF's, by up to 0.6 eV, and some metals' were off by as large a share or more. A small shift whose initial- and final-state parts nearly cancel can be off by a larger one. A member with unlike atoms of an element gives the sort that its note names. Unless the quantity names an element, that atom can be of another element from one member to the next, as the one that binds comes first. Outside metals each face has its own zero, its vacuum level, so a change of binding energy between faces includes that of their potentials, and spectra wouldn't show it as it stands. Members can differ in their site and coverage, and their own records have the known errors."], "members": [{"member": "Si(100)-(2×1), with one OH and one H on each dimer, and every OH on the same side of the row", "note": "1s of F, bonded to 2 Si of the surface; counted from free NF3's F bonded to N", "r²SCAN": -2.95, "HSE06": -3.11, "PBEsol": -3.12}, {"member": "Si₀.₅Ge₀.₅(100), with OH on each dimer's Si and H on its Ge, on alternate sides of the row", "note": "1s of F, bonded to Si of the surface; counted from free NF3's F bonded to N", "r²SCAN": -4.7, "HSE06": -4.85, "PBEsol": -4.78}, {"member": "Ge(100)-(2×1), with one OH and one H on each dimer, and every OH on the same side of the row", "note": "1s of F, bonded to Ge of the surface; counted from free NF3's F bonded to N", "r²SCAN": -5.76, "HSE06": -5.85, "PBEsol": -5.75}], "agreement": {"margin": 0.1, "all methods": {"on_each_member's_sign": {"agree": 3, "disagree": 0}, "on_each_pair's_order": {"agree": 3, "disagree": 0}}, "HSE06 against r²SCAN": {"on_each_member's_sign": {"agree": 3, "disagree": 0}, "on_each_pair's_order": {"agree": 3, "disagree": 0}, "mean_difference": -0.133, "mean_absolute_difference_as_percent_of_the_mean_size": 3.0, "mean_absolute_difference_in_changes_between_members_as_percent_of_their_mean_size": 2.5}, "PBEsol against r²SCAN": {"on_each_member's_sign": {"agree": 3, "disagree": 0}, "on_each_pair's_order": {"agree": 3, "disagree": 0}, "mean_difference": -0.08, "mean_absolute_difference_as_percent_of_the_mean_size": 1.9, "mean_absolute_difference_in_changes_between_members_as_percent_of_their_mean_size": 6.4}}}, {"quantity": "N 1s binding energy from the clean face's vacuum level, in eV", "methods_and_checks": ["Plane-wave PAW DFT in VASP 6.6.1, as the difference of total energies with and without a core hole, corrected on a surface for the hole's periodic images. Each functional takes the same structure, which r²SCAN+rVV10 in our DFT code relaxed, mostly from a learned potential's proposal. Each element's binding energies are tied to one measured line, so the functionals' agreement on their size shows little, and it's their changes between members that test them. The runs have a frozen core, and on our test molecules r²SCAN's 2p shifts of Al, Si, P and S were on average 6 to 7% larger than all-electron PySCF's, by up to 0.6 eV, and some metals' were off by as large a share or more. A small shift whose initial- and final-state parts nearly cancel can be off by a larger one. A member with unlike atoms of an element gives the sort that its note names. Unless the quantity names an element, that atom can be of another element from one member to the next, as the one that binds comes first. Outside metals each face has its own zero, its vacuum level, so a change of binding energy between faces includes that of their potentials, and spectra wouldn't show it as it stands. Members can differ in their site and coverage, and their own records have the known errors."], "members": [{"member": "Si(100)-(2×1), with one OH and one H on each dimer, and every OH on the same side of the row", "note": "1s of N, bonded to 3 Si of the surface", "r²SCAN": 401.48, "HSE06": 401.51, "PBEsol": 401.6}, {"member": "Si₀.₅Ge₀.₅(100), with OH on each dimer's Si and H on its Ge, on alternate sides of the row", "note": "1s of N in F2N, bonded to 2 F, and to Ge of the surface; its own record has a doubt. Its energy was slow to settle, probably as electrons drifted into a level that the hole pulls down, so every functional's value may include some or all of that transfer.", "r²SCAN": 406.22, "HSE06": 406.6, "PBEsol": 406.27}, {"member": "Ge(100)-(2×1), with one OH and one H on each dimer, and every OH on the same side of the row", "note": "1s of N in F2N, bonded to 2 F, and to Ge of the surface; its own record has a doubt. Its energy was slow to settle, probably as electrons drifted into a level that the hole pulls down, so every functional's value may include some or all of that transfer.", "r²SCAN": 406.85, "HSE06": 407.19, "PBEsol": 406.89}], "agreement": {"margin": 0.1, "all methods": {"on_each_member's_sign": {"agree": 3, "disagree": 0}, "on_each_pair's_order": {"agree": 3, "disagree": 0}}, "HSE06 against r²SCAN": {"on_each_member's_sign": {"agree": 3, "disagree": 0}, "on_each_pair's_order": {"agree": 3, "disagree": 0}, "mean_difference": 0.25, "mean_absolute_difference_as_percent_of_the_mean_size": 0.1, "mean_absolute_difference_in_changes_between_members_as_percent_of_their_mean_size": 6.5}, "PBEsol against r²SCAN": {"on_each_member's_sign": {"agree": 3, "disagree": 0}, "on_each_pair's_order": {"agree": 3, "disagree": 0}, "mean_difference": 0.07, "mean_absolute_difference_as_percent_of_the_mean_size": 0.0, "mean_absolute_difference_in_changes_between_members_as_percent_of_their_mean_size": 1.5}}}, {"quantity": "shift from free NF3's N bonded to 3 F, in eV", "methods_and_checks": ["Plane-wave PAW DFT in VASP 6.6.1, as the difference of total energies with and without a core hole, corrected on a surface for the hole's periodic images. Each functional takes the same structure, which r²SCAN+rVV10 in our DFT code relaxed, mostly from a learned potential's proposal. Each element's binding energies are tied to one measured line, so the functionals' agreement on their size shows little, and it's their changes between members that test them. The runs have a frozen core, and on our test molecules r²SCAN's 2p shifts of Al, Si, P and S were on average 6 to 7% larger than all-electron PySCF's, by up to 0.6 eV, and some metals' were off by as large a share or more. A small shift whose initial- and final-state parts nearly cancel can be off by a larger one. A member with unlike atoms of an element gives the sort that its note names. Unless the quantity names an element, that atom can be of another element from one member to the next, as the one that binds comes first. Outside metals each face has its own zero, its vacuum level, so a change of binding energy between faces includes that of their potentials, and spectra wouldn't show it as it stands. Members can differ in their site and coverage, and their own records have the known errors."], "members": [{"member": "Si(100)-(2×1), with one OH and one H on each dimer, and every OH on the same side of the row", "note": "1s of N, bonded to 3 Si of the surface; counted from free NF3's N bonded to 3 F", "r²SCAN": -12.73, "HSE06": -13.0, "PBEsol": -12.53}, {"member": "Si₀.₅Ge₀.₅(100), with OH on each dimer's Si and H on its Ge, on alternate sides of the row", "note": "1s of N in F2N, bonded to 2 F, and to Ge of the surface; counted from free NF3's N bonded to 3 F; its own record has a doubt. Its energy was slow to settle, probably as electrons drifted into a level that the hole pulls down, so every functional's value may include some or all of that transfer.", "r²SCAN": -7.99, "HSE06": -7.92, "PBEsol": -7.86}, {"member": "Ge(100)-(2×1), with one OH and one H on each dimer, and every OH on the same side of the row", "note": "1s of N in F2N, bonded to 2 F, and to Ge of the surface; counted from free NF3's N bonded to 3 F; its own record has a doubt. Its energy was slow to settle, probably as electrons drifted into a level that the hole pulls down, so every functional's value may include some or all of that transfer.", "r²SCAN": -7.36, "HSE06": -7.32, "PBEsol": -7.24}], "agreement": {"margin": 0.1, "all methods": {"on_each_member's_sign": {"agree": 3, "disagree": 0}, "on_each_pair's_order": {"agree": 3, "disagree": 0}}, "HSE06 against r²SCAN": {"on_each_member's_sign": {"agree": 3, "disagree": 0}, "on_each_pair's_order": {"agree": 3, "disagree": 0}, "mean_difference": -0.0533, "mean_absolute_difference_as_percent_of_the_mean_size": 1.4, "mean_absolute_difference_in_changes_between_members_as_percent_of_their_mean_size": 6.3}, "PBEsol against r²SCAN": {"on_each_member's_sign": {"agree": 3, "disagree": 0}, "on_each_pair's_order": {"agree": 3, "disagree": 0}, "mean_difference": 0.15, "mean_absolute_difference_as_percent_of_the_mean_size": 1.6, "mean_absolute_difference_in_changes_between_members_as_percent_of_their_mean_size": 1.5}}}, {"quantity": "shift from the substrate's own line, of a surface atom that the species has changed, in eV", "methods_and_checks": ["Plane-wave PAW DFT in VASP 6.6.1, as the difference of total energies with and without a core hole, corrected on a surface for the hole's periodic images. Each functional takes the same structure, which r²SCAN+rVV10 in our DFT code relaxed, mostly from a learned potential's proposal. Each element's binding energies are tied to one measured line, so the functionals' agreement on their size shows little, and it's their changes between members that test them. The runs have a frozen core, and on our test molecules r²SCAN's 2p shifts of Al, Si, P and S were on average 6 to 7% larger than all-electron PySCF's, by up to 0.6 eV, and some metals' were off by as large a share or more. A small shift whose initial- and final-state parts nearly cancel can be off by a larger one. A member with unlike atoms of an element gives the sort that its note names. Unless the quantity names an element, that atom can be of another element from one member to the next, as the one that binds comes first. Outside metals each face has its own zero, its vacuum level, so a change of binding energy between faces includes that of their potentials, and spectra wouldn't show it as it stands. Members can differ in their site and coverage, and their own records have the known errors."], "members": [{"member": "Si(100)-(2×1), with one OH and one H on each dimer, and every OH on the same side of the row", "note": "2p3/2 of surface Si bonded to O and Si, and to 2 F and N of the species", "r²SCAN": 2.74, "HSE06": 2.67, "PBEsol": 2.43}, {"member": "Si₀.₅Ge₀.₅(100), with OH on each dimer's Si and H on its Ge, on alternate sides of the row", "note": "3d5/2 of surface Ge bonded to H, Si and Ge, and to N of the species", "r²SCAN": 0.8, "HSE06": 0.85, "PBEsol": 0.71}, {"member": "Ge(100)-(2×1), with one OH and one H on each dimer, and every OH on the same side of the row", "note": "3d5/2 of surface Ge bonded to O and 2 Ge, and to F of the species", "r²SCAN": 1.1, "HSE06": 1.15, "PBEsol": 0.99}], "agreement": {"margin": 0.1, "all methods": {"on_each_member's_sign": {"agree": 3, "disagree": 0}, "on_each_pair's_order": {"agree": 3, "disagree": 0}}, "HSE06 against r²SCAN": {"on_each_member's_sign": {"agree": 3, "disagree": 0}, "on_each_pair's_order": {"agree": 3, "disagree": 0}, "mean_difference": 0.01, "mean_absolute_difference_as_percent_of_the_mean_size": 3.7, "mean_absolute_difference_in_changes_between_members_as_percent_of_their_mean_size": 6.2}, "PBEsol against r²SCAN": {"on_each_member's_sign": {"agree": 3, "disagree": 0}, "on_each_pair's_order": {"agree": 3, "disagree": 0}, "mean_difference": -0.17, "mean_absolute_difference_as_percent_of_the_mean_size": 11.0, "mean_absolute_difference_in_changes_between_members_as_percent_of_their_mean_size": 11.3}}}]}